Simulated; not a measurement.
{"formula": "BaNiIn3", "space_group": "I4mm", "property": "electric field gradients and quadrupole couplings", "method": {"name": "r²SCAN", "program": "dft", "known_error": "In our tests on 74 crystals, 83 quadrupole couplings of various elements lay typically 10% from the measured ones, and within 25% four times in five, though small ones can be far off."}, "notes": ["The gradients are for atoms at rest. Vzz is the tensor's principal value of largest size. A coupling is the size of eQVzz/h, for the isotope's tabulated quadrupole moment Q (Stone, IAEA, INDC(NDS)-0833, 2021). A site's number counts its element's sites in the structure's order.", "Spin–orbit coupling is left out, which can move the gradients at and beside In. In our tests it moved some heavy elements' by next to nothing, and Bi's in Bi₂Se₃ by over half."], "caution": "Some of these results are doubtful; see the notes after them.", "values": {"sites": {"Ba": {"Vzz_1e21_V_per_m2": 4.9, "asymmetry": 0.0, "isotope": "137Ba", "quadrupole_coupling_size_MHz": 28.0, "highest_NQR_line_MHz": 14.0}, "Ni": {"Vzz_1e21_V_per_m2": null}, "In1": {"Vzz_1e21_V_per_m2": -4.08, "asymmetry": 0.0, "Vzz_axis": "along c (towards a neighbouring Ni)", "isotope": "115In", "quadrupole_coupling_size_MHz": 76.2, "highest_NQR_line_MHz": 12.7}, "In2": {"Vzz_1e21_V_per_m2": 10.6, "asymmetry": 0.41, "Vzz_axis": "at right angles to c", "isotope": "115In", "quadrupole_coupling_size_MHz": 198, "highest_NQR_line_MHz": 32.6}}}, "structure": {"cell": {"a": 4.77, "c": 11.347}, "sites": [["Ba", "2a", 0, 0, 0], ["Ni", "2a", 0, 0, 0.3622], ["In", "2a", 0, 0, 0.5893], ["In", "4b", 0, 0.5, 0.263]], "relaxed_in": "r²SCAN", "starting_structure": "a guess, made by putting other elements into a known structure and scaling its cell"}, "ground_state": {"method": "r²SCAN", "program": "dft", "energy_above_hull_meV_per_atom": 90, "magnetic_order": "none"}, "notes_on_the_results": {"notes": ["In 10²¹ V/m², Vzz comes out as −0.04 (asymmetry 0.00) at Ni. That isn't given as a value, since it changes much with the k-points.", "By Löwdin's projections, In1's p orbital along the axis of Vzz holds 0.70 electrons, and the two across it 0.68 each on average; In2's p orbital along the axis of Vzz holds 0.59 electrons, and the two across it 0.73 each on average. These counts move charge from anions to cations, so they compare only between sites with like neighbours, and to about 0.03 electron. In our tests an imbalance of under 0.2 electron followed the gradient poorly.", "At Ba, a coarser mesh of k-points may change the gradient by up to a quarter, or by 0.04 × 10²¹ V/m² where it is small."]}, "run_times": {"this_property": ["r²SCAN single point with electric field gradients, 2 runs (5 atoms): 30 s (1,600 k-points) and 49 s (3,200 k-points) on 4 vCPUs (AMD EPYC).", "r²SCAN single point (5 atoms, 864 k-points): 22 s on 4 vCPUs (AMD EPYC).", "Together these used 6.7 vCPU-minutes."]}}